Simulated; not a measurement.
{"formula": "La3RhGe2", "space_group": "Pnma", "property": "Bader charges", "method": {"name": "r²SCAN, with Bader's analysis of the density", "program": "our DFT code", "known_error": "In our tests on over 100 crystals, our DFT code's and VASP's mean charges of an element differed by 0.01 e in the median, and by about 0.3 e at most, in perchlorates, where our DFT code's match a calculation with all the electrons."}, "notes": ["Sites are numbered by element in the order of the structure's list, and are given only where an element's atoms differ by 0.05 e or more.", "A Bader charge is not an oxidation state: in a salt it's usually smaller, and in an alloy it also counts how the atoms share the space.", "Our own script averages the atoms' charges, and gives any maximum of the density on a bond between two like atoms of a non-metal or metalloid to those atoms.", "Electrons between the atoms, as in an electride, count as an atom's unless the density has a maximum there."], "values": {"mean_charges_e": {"La": 1.35, "Rh": -1.14, "Ge": -1.46}, "charges_of_unlike_sites_e": {"La1": 1.38, "La2": 1.33, "La3": 1.35, "Ge1": -1.62, "Ge2": -1.3}, "mean_basin_volumes_Å3": {"La": 24.9, "Rh": 23.3, "Ge": 31.0}}, "structure": {"cell": {"a": 12.356, "b": 4.461, "c": 11.616}, "sites": [["La", "4c", 0.0549, 0.25, 0.1268], ["La", "4c", 0.2275, 0.25, 0.8003], ["La", "4c", 0.3806, 0.25, 0.0511], ["Rh", "4c", 0.1268, 0.25, 0.3615], ["Ge", "4c", 0.3031, 0.25, 0.4962], ["Ge", "4c", 0.4859, 0.25, 0.8107]], "relaxed_in": "r²SCAN", "starting_structure": "a calculated one from the Alexandria database"}, "ground_state": {"method": "r²SCAN", "program": "our DFT code", "energy_above_hull_meV_per_atom": 0, "magnetic_order": "none"}, "run_times": {"this_property": ["Our DFT code, r²SCAN single point with Bader charges (24 atoms, 144 k-points): 62 s on 16 vCPUs (Intel Xeon)."]}}